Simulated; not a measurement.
{"material": "amorphous Sn₄₄In₂₁Ga₁₈Al₁₇ oxide", "family": "amorphous oxide semiconductors", "design": {"base": "Sn", "second": "In", "second_percent": 21, "third": "Al", "third_percent": 17, "fourth": "Ga", "fourth_percent": 18}, "nominal_atomic_percent": {"Al": 6.25, "Ga": 6.62, "In": 7.72, "O": 63.24, "Sn": 16.18}, "method": "One cell of this glass, which learned potentials quenched from the melt and DFT then relaxed. One cell's values scatter about the glass's. Springs kept the hot anions from pairing. So fast a quench leaves more disorder than a real glass has, and the composition may really crystallise or unmix. VASP then calculated the cells in r²SCAN+rVV10 at one k-point, without spin. A cell counts as relaxed if no force is over 0.15 eV/Å. A learned potential proposes how the ions follow a strain or a field, and directions in which it slides are pinned. That can leave one cell's modulus a fifth too high. The moduli are Voigt's averages, an upper bound. Neighbours are counted within 1.32 times the cation's usual distance to its three nearest anions, and their means are over the cations. The mean bond length averages each kind of bond's median. The formation energy is from the elements' crystals and molecules, whose runs had their own cutoff and k-meshes, with no correction. The electrons' responses are plain r²SCAN's. ε∞ is from our DFT code, by perturbation theory on a 3×3×3 mesh, with the cells as VASP had relaxed them. The ions' part of κ is VASP's, with Born charges from a finite field at one k-point. The spectrum is VASP's, of independent electrons on a 3×3×3 mesh, with the empty bands raised by HSE06's shift. Tauc's line is fitted where α is 30,000 to 200,000 per cm, and no gap is given where it ends well below the cells' lowest transitions. The index is at 633 nm, from our DFT code's ε∞, with that spectrum's dispersion.", "check_against_measurements": {"summary": "Against measurements on dense films and bulk glasses of oxides and oxynitrides, this method's mean error, and its root-mean-square error in a change, were: density 1% low and 5% (45 cases); Young's modulus 18% low and 21% (29 cases); index 1% high and 3% (34 cases); dielectric constant κ 3% low and 37% (76 cases); Tauc gap 13% low and 23% (31 cases, and 1 with no value). Over amorphous materials of all sorts, they were 1% high and 2% for 50 bond lengths, and 1% high and 13% for 53 coordination numbers. No formation energy or thermal conductivity was compared. Those cases had ε∞ from VASP's finite field at one k-point, so the index and κ with our DFT code's ε∞ haven't been compared with measurements.", "properties": {"density": {"bar": "met", "least_change_taken_as_resolved": "12%"}, "Young's modulus": {"bar": "missed, with an error in a change of 21% (23% among films), against a bar of 11% and 64% for predicting no change", "least_change_taken_as_resolved": "26%"}, "refractive index": {"bar": "missed, with an error in a change of 4.1% among films, against a bar of 3.5% and 19% for predicting no change", "least_change_taken_as_resolved": "7%"}, "dielectric constant κ": {"bar": "missed, with an error in a change of 37% (45% among films), against a bar of 15% and 90% for predicting no change", "least_change_taken_as_resolved": "57%"}, "mean bond length": {"bar": "missed, with an error in a change of 2.7% among films, against a bar of 2% and 22% for predicting no change", "least_change_taken_as_resolved": "4%"}, "mean coordination number": {"bar": "missed, with an error in a change of 13% (15% among films), against a bar of 10% and 69% for predicting no change", "least_change_taken_as_resolved": "17%"}}}, "atoms_in_the_cell": {"Al": 6, "Ga": 6, "In": 8, "O": 62, "Sn": 16}, "density_g_per_cm3": 5.802, "youngs_modulus_gpa": 118.157, "mean_coordination": 5.333, "mean_bond_length_angstrom": 2.031, "formation_energy_ev_per_atom": -2.0, "static_dielectric_constant": 12.618, "refractive_index": 2.001, "tauc_gap_ev": 2.671, "bulk_modulus_gpa": 100.217, "shear_modulus_gpa": 45.323, "electronic_dielectric_constant": 3.844, "hse06_gap_between_levels_at_gamma_ev": 2.466, "failures": [], "structure_from_the_learned_potential": {"cubic_cell_side_angstrom": 10.813, "positions_angstrom": {"Al": [[0.362, 0.563, 6.494], [8.183, 1.464, 9.445], [7.699, 7.328, 8.204], [0.689, 6.085, 4.387], [10.138, 9.363, 2.091], [1.792, 2.871, 8.351]], "Ga": [[3.319, 0.544, 9.332], [6.417, 10.239, 7.269], [0.717, 3.753, 2.253], [9.86, 9.917, 8.798], [0.945, 0.964, 3.495], [10.764, 3.135, 5.582]], "In": [[1.71, 6.479, 1.72], [3.472, 0.743, 6.13], [5.122, 7.06, 10.667], [1.918, 8.872, 8.466], [8.73, 8.039, 5.088], [1.676, 8.775, 4.935], [3.709, 3.299, 0.446], [4.553, 7.461, 7.223]], "O": [[2.313, 6.718, 3.938], [3.373, 2.469, 7.321], [7.518, 0.856, 7.869], [8.697, 6.82, 6.78], [1.559, 0.134, 5.129], [6.939, 6.362, 0.974], [0.512, 4.99, 5.706], [9.228, 3.889, 6.365], [4.582, 10.506, 1.737], [9.803, 1.361, 5.59], [9.43, 7.831, 1.157], [4.845, 3.839, 5.083], [10.586, 2.741, 1.135], [10.253, 10.747, 3.434], [0.757, 2.753, 3.893], [1.055, 8.669, 2.176], [2.948, 3.969, 9.384], [5.937, 3.252, 8.397], [5.876, 8.48, 3.221], [7.714, 3.784, 0.456], [4.154, 1.201, 4.162], [8.419, 3.144, 8.833], [7.354, 0.84, 10.788], [5.224, 5.632, 3.001], [4.377, 1.5, 10.484], [5.144, 4.861, 0.035], [0.194, 5.438, 2.841], [2.773, 8.376, 6.628], [0.696, 4.322, 8.38], [2.427, 0.019, 7.783], [6.693, 4.742, 6.582], [6.298, 8.786, 0.378], [6.422, 8.384, 7.505], [9.982, 10.484, 0.798], [7.182, 3.908, 3.521], [2.345, 4.365, 1.616], [8.952, 5.904, 9.144], [3.472, 7.313, 9.232], [3.365, 9.21, 3.69], [9.856, 0.879, 9.305], [10.721, 9.863, 7.176], [0.875, 2.182, 6.934], [5.151, 10.305, 5.858], [3.575, 7.568, 1.484], [8.597, 9.145, 3.125], [0.975, 6.288, 10.627], [6.807, 0.641, 3.239], [7.923, 9.825, 5.753], [10.778, 7.65, 4.799], [0.359, 9.023, 9.796], [1.755, 0.651, 1.852], [3.48, 5.581, 7.276], [5.095, 6.86, 5.297], [7.072, 1.858, 5.371], [7.8, 6.655, 3.846], [5.155, 2.945, 2.033], [0.612, 6.919, 8.114], [1.714, 1.688, 9.738], [8.684, 8.528, 9.103], [6.374, 6.324, 8.948], [5.108, 10.44, 8.815], [2.874, 9.842, 10.375]], "Sn": [[6.396, 4.528, 1.705], [10.126, 5.458, 7.387], [6.435, 5.425, 4.711], [5.737, 2.452, 3.884], [5.688, 10.708, 10.792], [4.229, 7.264, 3.498], [7.612, 2.836, 6.997], [2.744, 9.651, 1.538], [7.087, 4.553, 9.604], [10.108, 7.327, 10.136], [2.122, 5.73, 8.932], [8.463, 0.378, 4.423], [0.282, 1.118, 0.214], [5.184, 10.288, 3.726], [7.484, 7.916, 2.01], [4.631, 4.009, 7.087]]}}, "structure_relaxed_by_dft": {"cubic_cell_side_angstrom": 10.79, "positions_angstrom": {"Al": [[0.344, 0.562, 6.47], [8.192, 1.47, 9.427], [7.686, 7.301, 8.188], [0.683, 6.072, 4.371], [10.12, 9.337, 2.093], [1.782, 2.859, 8.337]], "Ga": [[3.336, 0.55, 9.302], [6.425, 10.216, 7.239], [0.703, 3.745, 2.243], [9.83, 9.898, 8.755], [0.969, 0.962, 3.486], [10.74, 3.134, 5.566]], "In": [[1.698, 6.473, 1.713], [3.459, 0.732, 6.123], [5.111, 7.047, 10.649], [1.933, 8.853, 8.469], [8.711, 8.032, 5.09], [1.666, 8.761, 4.963], [3.697, 3.289, 0.439], [4.562, 7.452, 7.217]], "O": [[2.309, 6.687, 3.932], [3.361, 2.451, 7.317], [7.529, 0.848, 7.855], [8.681, 6.798, 6.762], [1.56, 0.14, 5.128], [6.926, 6.342, 0.98], [0.515, 4.986, 5.697], [9.196, 3.883, 6.345], [4.581, 10.478, 1.731], [9.768, 1.363, 5.561], [9.406, 7.807, 1.168], [4.819, 3.826, 5.086], [10.536, 2.717, 1.137], [10.252, 10.71, 3.431], [0.768, 2.753, 3.883], [1.052, 8.636, 2.141], [2.959, 3.969, 9.344], [5.92, 3.236, 8.382], [5.861, 8.46, 3.218], [7.705, 3.768, 0.462], [4.125, 1.199, 4.152], [8.402, 3.148, 8.814], [7.357, 0.857, 10.775], [5.213, 5.616, 2.997], [4.396, 1.505, 10.458], [5.136, 4.847, 0.029], [0.171, 5.43, 2.827], [2.787, 8.371, 6.626], [0.685, 4.309, 8.373], [2.403, 0.02, 7.775], [6.672, 4.742, 6.582], [6.3, 8.77, 0.384], [6.431, 8.358, 7.469], [9.958, 10.46, 0.8], [7.168, 3.893, 3.526], [2.329, 4.362, 1.591], [8.918, 5.899, 9.127], [3.464, 7.302, 9.222], [3.342, 9.188, 3.686], [9.863, 0.886, 9.277], [10.677, 9.824, 7.12], [0.861, 2.173, 6.927], [5.131, 10.267, 5.843], [3.578, 7.547, 1.478], [8.572, 9.141, 3.119], [0.966, 6.278, 10.599], [6.785, 0.641, 3.219], [7.889, 9.821, 5.729], [10.75, 7.641, 4.764], [0.354, 9.011, 9.771], [1.772, 0.644, 1.84], [3.463, 5.584, 7.25], [5.088, 6.855, 5.291], [7.025, 1.842, 5.368], [7.788, 6.642, 3.841], [5.13, 2.934, 2.03], [0.615, 6.914, 8.081], [1.735, 1.702, 9.742], [8.653, 8.511, 9.09], [6.346, 6.316, 8.923], [5.115, 10.411, 8.79], [2.862, 9.819, 10.347]], "Sn": [[6.385, 4.508, 1.708], [10.102, 5.443, 7.371], [6.425, 5.418, 4.71], [5.707, 2.448, 3.879], [5.696, 10.695, 10.772], [4.215, 7.244, 3.498], [7.589, 2.829, 6.979], [2.75, 9.618, 1.53], [7.061, 4.542, 9.589], [10.078, 7.32, 10.124], [2.112, 5.723, 8.908], [8.445, 0.376, 4.385], [0.295, 1.103, 0.214], [5.165, 10.264, 3.725], [7.463, 7.898, 2.014], [4.603, 4.003, 7.086]]}}, "run_times": ["r²SCAN response to a field in our DFT code, 4 runs (98 to 103 atoms): 31 to 36 s each on one H100."]}